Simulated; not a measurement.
{"formula": "Na4CdPt3O8", "space_group": "C2/m", "property": "Bader charges", "method": {"name": "r²SCAN, with Bader's analysis of the density", "program": "our DFT code", "known_error": "In our tests on over 100 crystals, our DFT code's and VASP's mean charges of an element differed by 0.01 e in the median, and by about 0.3 e at most, in perchlorates, where our DFT code's match a calculation with all the electrons."}, "notes": ["Sites are numbered by element in the order of the structure's list, and are given only where an element's atoms differ by 0.05 e or more.", "A Bader charge is not an oxidation state: in a salt it's usually smaller, and in an alloy it also counts how the atoms share the space.", "Our own script averages the atoms' charges, and gives any maximum of the density on a bond between two like atoms of a non-metal or metalloid to those atoms.", "The values leave out spin–orbit coupling.", "The remaining notes are on the crystal's structure and ground state.", "The gap of an oxide of Zn, Cd, In or tetravalent Sn in r²SCAN is often half the real one."], "values": {"mean_charges_e": {"Na": 0.87, "Cd": 1.2, "Pt": 1.28, "O": -1.07}, "charges_of_unlike_sites_e": {"Pt1": 0.79, "Pt2": 1.52}, "mean_basin_volumes_Å3": {"Na": 8.1, "Cd": 15.8, "Pt": 15.2, "O": 12.7}}, "structure": {"cell": {"a": 11.667, "b": 6.237, "c": 6.092, "beta": 118.12}, "sites": [["Na", "2a", 0, 0, 0], ["Na", "2b", 0, 0.5, 0], ["Na", "4f", 0.25, 0.25, 0.5], ["Cd", "2c", 0, 0, 0.5], ["Pt", "2d", 0, 0.5, 0.5], ["Pt", "4e", 0.25, 0.25, 0], ["O", "4i", 0.2138, 0, 0.1766], ["O", "4i", 0.252, 0, 0.7839], ["O", "8j", 0.0537, 0.2715, 0.7683]], "relaxed_in": "r²SCAN", "starting_structure": "a calculated one from the Alexandria database"}, "ground_state": {"method": "r²SCAN", "program": "our DFT code", "energy_above_hull_meV_per_atom": 56, "magnetic_order": "none"}, "run_times": {"this_property": ["Our DFT code, r²SCAN single point with Bader charges (16 atoms, 192 k-points): 12 s on 16 vCPUs (Intel Xeon)."]}}